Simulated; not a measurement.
{"formula": "CdS", "space_group": "Fm-3m", "property": "point defect", "of": {"defect": "interstitial Cd"}, "method": {"name": "r²SCAN supercell at one k-point, searched from several starting structures in PBEsol, corrected for its size, and set against HSE06's band edges", "program": "VASP 6.6.1, with our DFT code for the band edges and the permittivity, and pydefect 0.10.1 for the correction"}, "notes": ["Charges from +2 to 0 were calculated, in a supercell of 54 atoms whose images lie 11.6 Å apart. There, at one mean-value k-point, away from Γ, VASP relaxed four defect structures with PBEsol, and then, with r²SCAN, the best at each charge that the defect held. A relaxation stops, often at its first step in the second functional, once it is predicted to gain under 4 meV more in the first or 8 meV in the second, and that gain is counted. One that runs out of steps may have up to 50 meV left. The size correction (after Kumagai and Oba) uses a static permittivity of 29.", "Only the nearest neighbours are listed, so longer bonds may be left out.", "The remaining notes are on the crystal's structure and ground state.", "A real form can lie above another if it is made at high pressure or temperature. DFT can also misrank two forms, as r²SCAN puts rutile above anatase, and hcp Co above bcc."], "caution": "Some of these results are doubtful; see the notes after them.", "values": {"host_band_gap_eV": 1.24, "stable_charges": [2, 1, 0], "further_charges_may_be_stable": true, "transition_levels": [{"charges": "+2/+1", "above_valence_band_eV": 1.22, "below_conduction_band_eV": 0.02, "kind": "shallow donor"}, {"charges": "+1/0", "above_valence_band_eV": 1.23, "below_conduction_band_eV": 0.0, "kind": "shallow donor"}], "formation_energy_with_fermi_level_at_valence_band_top_eV": {"+2": -0.72, "+1": 0.5, "0": 1.74}, "formation_energy_with_fermi_level_in_mid_gap_eV": 0.52, "growth_for_these_energies": {"favours_the_defect": "most", "chemical_potentials_from_elements_at_0_K_eV": {"Cd": 0.0}, "in_equilibrium_with": ["elemental Cd"]}, "opposite_growth": {"chemical_potentials_from_elements_at_0_K_eV": {"Cd": -1.45}, "in_equilibrium_with": ["solid CdS₂ from the Materials Project"], "adds_to_formation_energy_eV": 1.45}}, "structure": {"cell": {"a": 5.453}, "sites": [["Cd", "4a", 0, 0, 0], ["S", "4b", 0.5, 0.5, 0.5]], "relaxed_in": "r²SCAN", "starting_structure": "a calculated one from the Materials Project"}, "ground_state": {"method": "r²SCAN", "program": "our DFT code", "energy_above_hull_meV_per_atom": 80, "magnetic_order": "none"}, "notes_on_the_results": {"notes": ["Aligned by the mean electrostatic potential, HSE06's valence-band top lies 0.37 eV below r²SCAN's, and its conduction-band bottom 0.14 eV above r²SCAN's, whose gap is 0.72 eV with the supercell's settings. Unless it is said below, a deep level stays put while those edges move, so its depth changes by that edge's shift.", "The level (+2/+1) is shallow: no deeper state of its electron was found by a search that began in PBEsol, and a hydrogen-like model with a calculated band mass of 0.23 free-electron masses binds it by roughly 0.015 eV. The level (+1/0) is shallow: no deeper state of its electron was found by a search that began in PBEsol, and a hydrogen-like model with a calculated band mass of 0.23 free-electron masses binds it by under 0.01 eV.", "At a charge of +2, it has 4 S at 2.44 to 2.58 Å and 3 Cd at 2.77 to 2.89 Å, and 2 Cd atoms have moved 0.6 to 0.7 Å away from it.", "No run was made at a negative charge, since the search stops where PBEsol shows no level of the defect's own for more electrons, so such a state isn't ruled out.", "With the Fermi level less than 0.36 eV above the valence-band top its energy is below zero, so it would form until it had pushed the Fermi level back.", "The remaining notes are on the crystal's structure and ground state.", "The crystal lies 80 meV per atom above another structure of this formula, a measured one (COD 1011054) in space group P6_3mc.", "At its size, the gap in r²SCAN is typically 20 to 40% too narrow, by our tests, and can be under half the real one."], "on_the_method": {"known_error": "This sort of defect wasn't checked systematically, but donors' levels deeper than 0.1 eV were 0.4 eV from measured ones on average, and anion vacancies' 0.6 eV; formation energies were 0.5 eV off for Schottky and Frenkel pairs, nearly all in halides, and a like calculation of neutral oxygen vacancies was 0.8 eV off."}}, "run_times": {"this_property": ["Our DFT code, r²SCAN single point (2 atoms, 6×6×6 k-mesh): 4 s on 4 vCPUs (Intel Xeon Platinum 8259CL).", "Our DFT code, HSE06 single point with band energies (2 atoms, 7×7×7 k-mesh, bands at 3 k-points): 32 s on 16 vCPUs (AMD EPYC).", "Our DFT code, r²SCAN single point with band energies (2 atoms, 432 k-points, bands at 4 k-points): 4 s on 4 vCPUs (AMD EPYC).", "Our DFT code, r²SCAN DFPT Γ-point phonons, permittivity and Born charges with their ground state (2 atoms, 7×7×7 k-mesh, further k-points of its own for the field's response): 11 s on 4 vCPUs (AMD EPYC).", "pydefect, finite-size charge corrections, 4 runs: 2 to 3 s each on 4 vCPUs (AMD EPYC), summing to 9 s.", "Its runs, timed or not, include those on the perfect crystal, and any on an element, but not those behind its hull of competing phases."]}}